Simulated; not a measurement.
{"formula": "Ba6Fe25S27", "space_group": "P-4m2", "property": "band gap", "method": {"name": "HSE06, without phonons or spin–orbit coupling", "program": "dft", "known_error": "In our tests on 44 magnetic insulators of 3d metals, HSE06 missed the measured gap, mostly an edge of absorption, by 0.7 eV on average, and was usually too wide."}, "notes": ["The least direct gap is taken within one spin.", "HSE06 can open a false gap in a magnetic chalcogenide, pnictide or intermetallic compound of V, Cr, Fe, Co or Ni that is really a metal, or make a real gap far too wide: in one of our tests three times the measured one.", "The remaining notes are on the crystal's structure and ground state.", "r²SCAN's large moments can open a gap in a chalcogenide or pnictide of Fe, Co or Ni that is really a metal, as FeSe is, though a real gap may also be over twice as wide.", "r²SCAN can choose the wrong magnetic order, or give one to a crystal that really has none.", "r²SCAN puts the magnetic metals Cr, Fe and Co too low in energy beside many of their compounds, so this crystal's energy above the hull may be too high."], "caution": "Some of these results are doubtful; see the notes after them.", "structure": {"cell": {"a": 10.348, "c": 10.442}, "sites": [["Ba", "2e", 0, 0, 0.2006], ["Ba", "4j", 0.3038, 0, 0.4999], ["Fe", "1b", 0.5, 0.5, 0], ["Fe", "8l", 0.1279, 0.371, 0.1327], ["Fe", "8l", 0.1275, 0.3735, 0.8701], ["Fe", "8l", 0.3756, 0.3758, 0.6243], ["S", "1d", 0, 0, 0.5], ["S", "2f", 0.5, 0.5, 0.2294], ["S", "2g", 0, 0.5, 0.2655], ["S", "2g", 0, 0.5, 0.735], ["S", "4j", 0.2447, 0, 0.9993], ["S", "4k", 0.2322, 0.5, 0.5001], ["S", "4k", 0.2558, 0.5, 0.0017], ["S", "8l", 0.2283, 0.229, 0.7288]], "relaxed_in": "r²SCAN", "starting_structure": "a measured one from the Crystallography Open Database"}, "values": {"band_gap_eV": 0.91, "gap_type": "indirect", "valence_top_at": "M", "conduction_bottom_at": "Γ", "least_direct_gap_eV": 0.94, "least_direct_gap_at": "Γ"}, "ground_state": {"method": "r²SCAN", "program": "dft", "energy_above_hull_meV_per_atom": 34, "band_gap_eV": 0.18, "magnetic_order": "ferrimagnetic"}, "notes_on_the_results": {"notes": ["Both edges belong to the minority spin.", "HSE06's state is the lower of two that were found with the d or f orbitals filled differently, by 5 meV per atom.", "The remaining notes are on the crystal's structure and ground state.", "Its volume ends 5% larger than in the measured structure from which it began, which is beyond the usual error.", "The crystal's structure is within 0.1 Å of space group P4/mmm.", "The crystal's relaxation began in space group Pm-3m with 58 atoms in the primitive cell, and didn't keep that symmetry."]}, "run_times": {"this_property": ["HSE06 single point with band energies, 3 runs (58 atoms, 4 k-points, spin-polarised): from 90 s to 7.6 min (both of those: bands at 1 k-point) on 32 vCPUs, summing to 16 min.", "PBEsol+U single point (58 atoms, 2 k-points, spin-polarised): 2.5 min on 4 vCPUs (Intel Xeon).", "PBEsol+U search for the lowest filling of the orbitals (58 atoms, 2 k-points, spin-polarised, light settings): 9.7 min on 16 vCPUs (AMD EPYC).", "PBEsol+U single point (58 atoms, 2 k-points, spin-polarised): 21 s on 4 vCPUs (Intel Xeon).", "Together these used 11 vCPU-hours."]}}